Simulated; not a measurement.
{"material": "amorphous SiO₂/largely crystalline HfO₂ with an oxide layer of 75% Dy and 25% Ca", "family": "dipole layers between amorphous silica and largely crystalline hafnia", "design": {"dopant": "Ca", "codopant": "Dy", "share": 75}, "added_cations_1e14_per_cm2": {"Ca": 1.81, "Dy": 5.44}, "method": "Learned potentials made this structure. NEP89 quenched the two films, and PET-MAD relaxed them, and then, with every mass set to 25 u, melted the middle of the stack at 5000 K, held it at 3200 K for 4.5 ps, cooled it to 1400 K in 9 ps and then to 100 K, and relaxed it. r²SCAN in our DFT code at 500 eV (PAW, Γ point, dipole correction) then relaxed it for up to 12 steps, towards 0.12 eV/Å. Atoms tagged 0 stayed where the potentials put them, and those tagged 2 moved as one body. The undoped stacks' and crystalline oxides' values were calculated beforehand in our DFT code, with the same PAW files. A threshold shift is the vacuum step of a blank, which is the same stack with a layer of HfO₂, less this stack's. The learned potential is poor for open 4f shells, so it melted Y in place of Dy, and only the DFT relaxation tells the two apart. There Dy is trivalent, with its 4f electrons held in the core, so their levels are left out of the gap.", "check_against_measurements": "This method missed its check: for six elements, differences between mean shifts were 0.32 V off, where 0.25 was allowed and predicting no change gives 0.44. That supports a large change's direction, and not its size. The other quantities are unchecked. No measured shift was compared for Ca. Measured with Dy alone, in other stacks: about −0.25 V from a 1 nm cap, of which an unknown share reached the interface (Van Elshocht et al., Journal of Vacuum Science and Technology B 27, 209, 2009).", "limits": "There is no silicon channel, gate metal or fixed charge, and the layer was put at the interface by hand. The potentials have no explicit long-range electrostatics. PET-MAD's energies favour large dipoles more than r²SCAN's do, so it probably exaggerates differences between layers. The slab's free faces can set its gap. The melt's height is fixed by an assumed volume for each oxide, which the added thickness mostly repeats.", "note": "This is one small glass. Its step scatters from glass to glass by 0.6 to 1.2 V, depending on the layer, so only the mean of many is a prediction. A state's shares are as our DFT code divides it among the atoms, and another division would give other shares.", "caution": "Some of these results are doubtful; see the notes after them.", "zero_of_the_shifts": "The blank only adds HfO₂ to HfO₂, which should shift nothing, yet its vacuum step lies 0.26 ± 0.05 V from that of the stack with no layer, for an unknown cause. So the zero of these shifts is unsure by about that much, and those from the blank were mostly more negative than the measured ones.", "threshold_shift_of_all_cells_V": {"mean": -0.595, "standard_error": 0.078, "cells": 128, "mean_from_the_stack_with_no_layer": -0.33}, "r2SCAN": {"vacuum_step_hafnia_less_silica_eV": -1.241, "slab_gap_eV": 3.685, "highest_filled_state_shares": {"O": 0.93, "Si": 0.01, "Hf": 0.0, "Dy": 0.06, "Ca": 0.0}, "lowest_empty_state_shares": {"O": 0.39, "Si": 0.0, "Hf": 0.61, "Dy": 0.0, "Ca": 0.0}, "threshold_shift_V": -0.385, "largest_force_left_eV_per_angstrom": 0.074, "dopants": {"Ca": {"effective_coordination_number": 4.32, "oxygen_bond_angstrom": 2.303, "share_of_its_oxygens_on_Si": 1.0, "share_of_its_oxygens_on_Hf": 0.0}, "Dy": {"effective_coordination_number": 4.78, "oxygen_bond_angstrom": 2.224, "share_of_its_oxygens_on_Si": 0.38, "share_of_its_oxygens_on_Hf": 0.62}}, "Si_O_Si_bridges": 42, "oxygens_on_one_Si": 12, "O_O_bonds": 0}, "structure_from_the_learned_potentials": {"cell_angstrom": [10.5, 10.5, 29.0], "elements": "O Si O O O O O O O O O O O Si Si Si O O Si Si O O O O Si Si O Si Si O Si O Si O O O O Si O Si Si O O O Si O O O O O Si O O O O O O O Si O Si O Si O O Si Si Si Si O O O O Hf O O O Hf O O O Hf O O Hf O O Hf Hf O O Hf O O O O Hf O O O O Hf Hf O Hf O Hf Hf O Hf O O O Hf O O Hf O O Hf O O O Hf Hf O Hf O O O O Hf Hf O O Hf O O O O O Hf O O O O O Dy O O O Dy Dy O Dy O Dy O O Ca O Dy Ca", "tags": "1001100011101111001100100000111001101100011111010110100111100001110011001211212221112211222111111221212222212112122211212211211122122112211122211111111111111111111", "positions_angstrom": [[9.439, 7.795, 12.132], [8.002, 7.991, 6.003], [7.133, 3.147, 7.374], [7.823, 6.676, 9.508], [0.572, 4.461, 9.517], [8.863, 3.274, 5.466], [6.727, 7.056, 5.616], [1.797, 2.548, 8.453], [1.017, 6.683, 10.583], [7.638, 4.611, 11.991], [2.907, 4.817, 10.75], [3.029, 1.208, 6.539], [1.136, 9.105, 11.641], [8.356, 8.964, 12.623], [8.704, 0.055, 15.138], [6.447, 4.37, 13.011], [7.755, 9.486, 5.341], [6.931, 1.698, 5.117], [4.388, 5.283, 11.324], [2.733, 9.652, 11.856], [6.109, 5.636, 7.749], [7.339, 0.576, 7.477], [7.263, 0.684, 14.723], [2.779, 5.827, 8.354], [5.842, 5.8, 6.162], [6.678, 1.872, 8.244], [9.803, 2.257, 7.922], [6.895, 0.259, 5.918], [4.708, 9.144, 9.5], [0.161, 2.708, 13.396], [0.467, 2.346, 14.969], [10.271, 7.116, 8.134], [10.006, 3.238, 6.603], [2.414, 0.732, 11.848], [6.217, 1.13, 12.216], [5.298, 10.439, 5.921], [5.53, 5.324, 10.178], [6.904, 0.522, 10.894], [10.113, 4.796, 7.049], [2.876, 5.554, 6.755], [8.895, 7.682, 8.792], [7.145, 1.739, 9.805], [8.382, 9.514, 16.318], [5.904, 10.009, 10.155], [0.136, 8.003, 11.028], [1.974, 1.704, 14.928], [8.03, 8.326, 7.587], [4.926, 4.046, 12.299], [1.516, 6.285, 6.17], [6.829, 3.054, 13.867], [6.283, 1.549, 13.793], [4.183, 9.732, 8.086], [8.233, 10.209, 11.452], [0.881, 2.665, 5.954], [4.234, 6.1, 6.031], [9.699, 8.63, 9.836], [3.456, 9.142, 13.174], [3.46, 9.096, 10.5], [1.829, 5.496, 9.708], [3.01, 3.944, 6.561], [10.464, 6.344, 6.71], [6.355, 4.455, 5.346], [4.367, 0.51, 7.124], [9.851, 1.19, 15.421], [10.357, 2.28, 10.566], [6.229, 6.363, 9.179], [2.219, 2.569, 6.873], [7.271, 3.165, 5.761], [0.339, 2.813, 9.166], [5.352, 7.707, 9.184], [9.401, 7.14, 5.704], [5.075, 1.674, 8.027], [5.716, 7.774, 18.377], [9.226, 10.135, 23.455], [3.973, 2.123, 20.22], [2.485, 7.117, 18.122], [5.725, 8.671, 22.062], [9.196, 5.824, 19.776], [2.226, 0.894, 21.875], [2.226, 3.42, 22.064], [7.476, 0.928, 23.831], [7.654, 8.445, 17.872], [2.248, 4.565, 18.172], [9.8, 5.437, 14.047], [7.475, 7.553, 22.352], [3.974, 6.179, 23.823], [4.01, 4.835, 20.031], [5.747, 0.9, 19.753], [2.226, 10.136, 23.457], [3.977, 8.987, 23.883], [9.224, 0.889, 21.872], [3.876, 8.651, 18.358], [7.437, 2.005, 20.259], [0.48, 1.593, 20.032], [4.168, 10.105, 19.75], [4.099, 3.864, 16.38], [7.495, 3.471, 18.243], [3.976, 0.929, 23.827], [2.226, 8.669, 22.064], [9.139, 7.123, 18.182], [5.726, 6.145, 21.87], [2.246, 5.863, 19.813], [3.975, 2.304, 22.356], [9.225, 3.414, 22.067], [5.726, 4.888, 23.452], [7.472, 3.739, 23.882], [3.974, 7.555, 22.354], [4.049, 3.547, 18.468], [7.474, 8.987, 23.878], [5.768, 5.41, 16.103], [6.134, 5.551, 14.079], [0.477, 3.736, 23.882], [7.518, 7.298, 20.223], [5.726, 10.138, 23.455], [9.227, 8.666, 22.064], [0.473, 6.177, 23.832], [9.025, 0.681, 19.646], [3.946, 7.344, 20.252], [9.229, 6.138, 21.871], [2.386, 0.748, 19.716], [2.22, 6.143, 21.873], [3.976, 3.738, 23.881], [0.541, 7.305, 20.071], [0.514, 8.13, 18.2], [0.475, 7.549, 22.357], [5.644, 4.932, 18.153], [5.757, 6.209, 19.782], [4.148, 6.63, 15.634], [0.476, 8.986, 23.883], [7.475, 6.18, 23.823], [5.673, 2.186, 18.164], [2.225, 4.887, 23.455], [7.474, 2.301, 22.357], [7.164, 10.135, 19.103], [9.265, 4.585, 18.09], [0.476, 2.301, 22.356], [5.725, 3.421, 22.061], [9.644, 9.557, 18.711], [7.372, 4.119, 16.369], [1.893, 9.626, 18.631], [5.728, 0.895, 21.875], [9.226, 4.886, 23.455], [0.473, 0.926, 23.827], [7.446, 4.76, 19.862], [6.936, 8.46, 13.067], [4.767, 1.497, 14.301], [4.19, 9.826, 16.846], [3.712, 1.292, 16.166], [8.967, 1.998, 18.186], [9.239, 9.808, 13.754], [7.166, 6.896, 16.417], [0.448, 3.2, 18.311], [4.982, 7.723, 13.762], [0.535, 6.953, 16.496], [2.305, 5.653, 16.275], [0.498, 3.601, 16.031], [9.718, 4.451, 12.3], [2.572, 1.936, 18.085], [0.477, 4.737, 20.022], [0.092, 0.755, 12.081], [4.254, 6.623, 12.129], [9.142, 5.694, 16.031], [3.177, 2.385, 12.98]]}, "structure_after_r2SCAN": {"cell_angstrom": [10.5, 10.5, 29.0], "elements": "O Si O O O O O O O O O O O Si Si Si O O Si Si O O O O Si Si O Si Si O Si O Si O O O O Si O Si Si O O O Si O O O O O Si O O O O O O O Si O Si O Si O O Si Si Si Si O O O O Hf O O O Hf O O O Hf O O Hf O O Hf Hf O O Hf O O O O Hf O O O O Hf Hf O Hf O Hf Hf O Hf O O O Hf O O Hf O O Hf O O O Hf Hf O Hf O O O O Hf Hf O O Hf O O O O O Hf O O O O O Dy O O O Dy Dy O Dy O Dy O O Ca O Dy Ca", "tags": "1001100011101111001100100000111001101100011111010110100111100001110011001211212221112211222111111221212222212112122211212211211122122112211122211111111111111111111", "positions_angstrom": [[9.454, 7.806, 12.101], [8.002, 7.991, 6.003], [7.133, 3.147, 7.374], [7.828, 6.678, 9.507], [0.583, 4.455, 9.536], [8.863, 3.274, 5.466], [6.727, 7.056, 5.616], [1.797, 2.548, 8.453], [1.026, 6.684, 10.566], [7.704, 4.678, 11.87], [2.915, 4.812, 10.758], [3.029, 1.208, 6.539], [1.162, 9.094, 11.636], [8.397, 8.991, 12.584], [8.806, 0.106, 15.084], [6.54, 4.414, 12.914], [7.755, 9.486, 5.341], [6.931, 1.698, 5.117], [4.395, 5.298, 11.324], [2.754, 9.646, 11.826], [6.109, 5.636, 7.749], [7.339, 0.576, 7.477], [7.372, 0.758, 14.683], [2.779, 5.827, 8.354], [5.842, 5.8, 6.162], [6.678, 1.872, 8.244], [9.803, 2.257, 7.922], [6.895, 0.259, 5.918], [4.73, 9.146, 9.49], [0.253, 2.748, 13.316], [0.575, 2.4, 14.884], [10.271, 7.116, 8.134], [10.006, 3.238, 6.603], [2.444, 0.726, 11.777], [6.278, 1.127, 12.188], [5.298, 10.439, 5.921], [5.514, 5.349, 10.164], [6.943, 0.52, 10.862], [10.113, 4.796, 7.049], [2.876, 5.554, 6.755], [8.895, 7.682, 8.792], [7.165, 1.75, 9.791], [8.509, 9.574, 16.271], [5.919, 10.024, 10.134], [0.153, 8.011, 11.007], [2.086, 1.772, 14.837], [8.03, 8.326, 7.587], [4.988, 4.067, 12.27], [1.516, 6.285, 6.17], [6.98, 3.095, 13.739], [6.389, 1.606, 13.741], [4.183, 9.732, 8.086], [8.278, 10.213, 11.399], [0.881, 2.665, 5.954], [4.234, 6.1, 6.031], [9.719, 8.641, 9.813], [3.49, 9.172, 13.149], [3.483, 9.069, 10.485], [1.842, 5.491, 9.711], [3.01, 3.944, 6.561], [10.464, 6.344, 6.71], [6.355, 4.455, 5.346], [4.367, 0.51, 7.124], [9.983, 1.217, 15.334], [10.364, 2.265, 10.552], [6.238, 6.37, 9.171], [2.219, 2.569, 6.873], [7.271, 3.165, 5.761], [0.339, 2.811, 9.16], [5.378, 7.72, 9.158], [9.401, 7.14, 5.704], [5.075, 1.674, 8.027], [5.811, 7.851, 18.27], [9.344, 10.219, 23.322], [4.089, 2.208, 20.091], [2.588, 7.195, 17.982], [5.844, 8.756, 21.929], [9.32, 5.898, 19.648], [2.344, 0.978, 21.742], [2.345, 3.504, 21.931], [7.595, 1.013, 23.698], [7.764, 8.488, 17.818], [2.368, 4.65, 18.054], [9.891, 5.447, 13.947], [7.593, 7.637, 22.219], [4.092, 6.263, 23.69], [4.122, 4.921, 19.924], [5.864, 0.979, 19.622], [2.344, 10.221, 23.324], [4.095, 9.071, 23.75], [9.342, 0.973, 21.74], [3.976, 8.733, 18.22], [7.546, 2.105, 20.119], [0.594, 1.673, 19.904], [4.286, 10.193, 19.6], [4.22, 3.924, 16.276], [7.615, 3.535, 18.141], [4.094, 1.013, 23.694], [2.344, 8.754, 21.932], [9.273, 7.183, 18.054], [5.845, 6.23, 21.737], [2.358, 5.956, 19.683], [4.094, 2.388, 22.223], [9.344, 3.499, 21.934], [5.844, 4.972, 23.319], [7.591, 3.823, 23.749], [4.093, 7.639, 22.221], [4.158, 3.629, 18.37], [7.593, 9.071, 23.746], [5.88, 5.449, 16.008], [6.234, 5.592, 13.984], [0.595, 3.82, 23.749], [7.639, 7.402, 20.068], [5.845, 10.222, 23.322], [9.346, 8.75, 21.931], [0.591, 6.261, 23.699], [9.137, 0.762, 19.522], [4.046, 7.432, 20.12], [9.348, 6.223, 21.738], [2.499, 0.823, 19.591], [2.338, 6.227, 21.74], [4.095, 3.822, 23.749], [0.666, 7.385, 19.94], [0.624, 8.214, 18.06], [0.594, 7.634, 22.224], [5.755, 4.992, 18.053], [5.863, 6.286, 19.655], [4.267, 6.695, 15.565], [0.595, 9.07, 23.75], [7.594, 6.264, 23.69], [5.773, 2.248, 18.03], [2.344, 4.971, 23.322], [7.593, 2.386, 22.224], [7.282, 10.222, 18.989], [9.37, 4.651, 17.977], [0.594, 2.385, 22.223], [5.844, 3.505, 21.928], [9.76, 9.614, 18.648], [7.476, 4.165, 16.262], [2.002, 9.708, 18.502], [5.847, 0.979, 21.742], [9.344, 4.97, 23.323], [0.592, 1.011, 23.694], [7.56, 4.853, 19.75], [6.978, 8.512, 13.046], [4.873, 1.593, 14.236], [4.313, 9.899, 16.712], [3.83, 1.393, 16.094], [9.088, 2.064, 18.058], [9.299, 9.834, 13.698], [7.277, 6.935, 16.343], [0.566, 3.276, 18.201], [5.032, 7.773, 13.727], [0.639, 7.024, 16.363], [2.403, 5.745, 16.159], [0.596, 3.657, 15.934], [9.788, 4.459, 12.203], [2.67, 2.02, 17.978], [0.596, 4.812, 19.896], [0.143, 0.767, 12.075], [4.233, 6.628, 12.138], [9.242, 5.77, 15.935], [3.264, 2.379, 12.871]]}, "notes_on_the_results": {"known_limit": "Where our DFT code holds a lanthanide's 4f shell in the core, it uses pslibrary's PAW files with an added f projector. That projector was set by agreement with VASP, so a repeat in VASP isn't wholly independent. "}, "run_times": ["melt and quench of 2 cells with the learned potential PET-MAD, 64 runs (163 atoms): 2,611 to 8,496 s each on 4 vCPUs (AMD EPYC, Intel Xeon).", "r²SCAN relaxation in our DFT code, 128 runs (163 atoms): 133 to 1,072 s each on 16 vCPUs (AMD EPYC, Intel Xeon).", "HSE06 single point in our DFT code, 4 runs (163 atoms): 507 to 1,267 s each on 16 vCPUs (AMD EPYC, Intel Xeon)."]}